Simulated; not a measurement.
{"formula": "Ba2PdGa4Ge3", "space_group": "P-4m2", "property": "orbital make-up of the electronic states", "method": {"name": "r²SCAN, with Löwdin's projections of the states", "program": "our DFT code", "known_error": "In our tests on 61 crystals, our DFT code and VASP agreed within 0.05 eV on a centre and 1 point on a share nine times in ten, but another choice of orbitals often changes a share by 10 to 60% of itself, and typically moves a centre by 0.1 eV, or by 0.3 for an early metal's d and 0.7 for a metal's p."}, "notes": ["Our DFT code projects the states on free atoms' orbitals, made orthogonal by Löwdin's method, and our own script averages over energy, so counts and shares are approximate.", "A shell's centre is the mean energy of the middle 80% of its filled states, over all its element's atoms, and its marks are the means around their 10% and 90% points. Its count includes its share of the bonds, so a formally empty shell has one too.", "Energies are from the Fermi level, and states are counted down to −12 eV, or −17 for Ba 5p, Ga 4s, Ga 4p, Ge 4s and Ge 4p. A shell may have gaps between its marks, so its centre is a mean and needn't be a level. Weight in a distant band can pull a mark far out, and the centre too.", "Densities of states are of both spins, and are converged to about 5%, except beside narrow peaks and in dips. Those at the Fermi level are averaged over about 0.1 eV, so beside a steep edge they take in its tail.", "The rest of the states lies in shells that aren't named, such as most elements' outer s, or in no orbital, as between the atoms. Most metals' empty p shells aren't projected on, so their neighbours' counts and shares take in part of that weight.", "The empty d shell of Ba is projected on for the shares, and not for the counts.", "The d shell of Ba is wide enough to take in part of the neighbours' states, so its weight at the Fermi level can be too high.", "These states are calculated without spin–orbit coupling, which would split Ba 5p."], "values": {"filled_shells": {"Ba 5p": {"electrons_per_atom": 5.9, "centre_eV": -13.87, "lower_mark_eV": -14.1, "upper_mark_eV": -12.6}, "Pd 4d": {"electrons_per_atom": 9.4, "centre_eV": -2.97, "lower_mark_eV": -4.0, "upper_mark_eV": -1.9}, "Ga 4s": {"electrons_per_atom": 1.3, "centre_eV": -6.34, "lower_mark_eV": -10.3, "upper_mark_eV": -1.5}, "Ga 4p": {"electrons_per_atom": 2.1, "centre_eV": -3.8, "lower_mark_eV": -10.4, "upper_mark_eV": -0.6}, "Ge 4s": {"electrons_per_atom": 1.4, "centre_eV": -8.65, "lower_mark_eV": -10.9, "upper_mark_eV": -3.4}, "Ge 4p": {"electrons_per_atom": 3.0, "centre_eV": -3.44, "lower_mark_eV": -7.6, "upper_mark_eV": -1.0}}, "states_at_the_fermi_level_per_eV_per_atom": 0.32, "mean_states_per_eV_per_atom_in_ranges_from_the_fermi_level": {"−1.5 to 0 eV": 0.33, "−0.3 to 0 eV": 0.43, "0 to 0.3 eV": 0.33, "0 to 1.5 eV": 0.42}, "shares_at_the_fermi_level_percent": {"Ga 4p": 32, "Ba 5d": 23, "Ge 4p": 15, "Ga 4s": 12, "Pd 4d": 6, "Ge 4s": 5, "the rest": 6}, "states_at_the_fermi_level_per_eV_per_atom_of_its_element": {"Ba 5d": 0.38, "Pd 4d": 0.18, "Ga 4s": 0.094, "Ga 4p": 0.26, "Ge 4s": 0.058, "Ge 4p": 0.16}}, "structure": {"cell": {"a": 4.615, "c": 10.536}, "sites": [["Ba", "2g", 0, 0.5, 0.2476], ["Pd", "1a", 0, 0, 0], ["Ga", "1c", 0.5, 0.5, 0.5], ["Ga", "1d", 0, 0, 0.5], ["Ga", "2g", 0, 0.5, 0.884], ["Ge", "1b", 0.5, 0.5, 0], ["Ge", "2g", 0, 0.5, 0.6282]], "relaxed_in": "r²SCAN", "starting_structure": "a calculated one from the Alexandria database"}, "ground_state": {"method": "r²SCAN", "program": "our DFT code", "energy_above_hull_meV_per_atom": 85, "magnetic_order": "none"}, "notes_on_the_results": {"notes": ["Within 1.5 eV of the Fermi level the density of states, per eV and atom and averaged over about 0.1 eV, is highest (0.56) at +1.05 eV. Within 1.5 eV of the Fermi level it is lowest (0.26) at −0.55 eV."]}, "run_times": {"this_property": ["Our DFT code, r²SCAN single point with density of states, 2 runs (10 atoms, 256 k-points, 1,372-point k-mesh for the density of states): 38 to 45 s each on 16 vCPUs (AMD EPYC).", "Of these, the runs added for the analysis of the shells (methods run: r²SCAN) used 12 vCPU-minutes.", "Of these, the runs added for the analysis of the Fermi level (methods run: r²SCAN) used 10 vCPU-minutes.", "A calculation may also rest on runs that weren't added for it."]}}